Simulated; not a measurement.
{"formula": "KLuS2", "space_group": "R-3m", "property": "Seebeck coefficient against doping and temperature", "of": {"carriers": "electrons"}, "method": {"name": "Boltzmann equation at a constant relaxation time, on HSE06's bands with spin–orbit coupling, as our own script fitted them to its levels and r²SCAN's", "program": "The DFT code and BoltzTraP2 26.3.1", "known_error": "In our only tests with gaps over 1 eV in r²SCAN, on three oxides and TiCoSb, whose gaps reach 2.2 eV, it fell short of all 14 measured coefficients, typically by a third."}, "notes": ["BoltzTraP2 interpolated the bands from 250 k-points that symmetry leaves distinct, and misses further points near the edges by about 1 meV.", "Each mass is that of one parabolic band with as many electrons and the same conductivity or Seebeck coefficient.", "The values without an axis are for grains of all orientations side by side.", "While one sign of carrier conducts, the coefficient depends on how the relaxation time changes with energy, and not on its length. The second set of values has scattering in proportion to the density of states, which in doped crystals missed measurements by more, nearly always falling short, and sometimes had the wrong sign.", "The highest power factor is sought among the dopings of 10¹⁷ to 10²¹ per cm³ that give the coefficient the carriers' own sign, and leave the Fermi level within 0.5 eV of the gap.", "Doping only moves the Fermi level in the static crystal's bands, which is crude at 10²¹ per cm³. Phonon drag and polarons are left out, and whether the crystal can be so doped or so heated isn't calculated.", "The remaining notes are on the crystal's structure and ground state.", "The gap in r²SCAN is typically 20 to 30% too narrow, by our tests."], "structure": {"cell": {"a": 3.952, "c": 21.904}, "sites": [["K", "3a", 0, 0, 0], ["Lu", "3b", 0, 0, 0.5], ["S", "6c", 0, 0, 0.2331]], "relaxed_in": "r²SCAN", "starting_structure": "a measured one from the Crystallography Open Database"}, "values": {"net_doping_per_cm3": [1e+18, 1e+19, 1e+20, 1e+21], "seebeck_coefficient_microvolt_per_K": {"300 K": [-530, -334, -152, -41], "600 K": [-621, -423, -231, -81], "900 K": [-675, -477, -283, -115]}, "seebeck_coefficient_with_scattering_by_density_of_states_microvolt_per_K": {"300 K": [-480, -285, -114, -22], "600 K": [-571, -374, -185, -47], "900 K": [-623, -425, -232, -72]}, "seebeck_coefficient_by_axis_microvolt_per_K": {"a": {"300 K": [-531, -334, -153, -42], "600 K": [-623, -425, -233, -84], "900 K": [-679, -481, -286, -120]}, "c": {"300 K": [-528, -332, -149, -37], "600 K": [-616, -418, -226, -70], "900 K": [-664, -466, -271, -95]}}, "conductivity_over_relaxation_time_1e18_per_ohm_m_s": {"300 K": [0.055, 0.55, 5.4, 49], "600 K": [0.053, 0.53, 5.2, 48], "900 K": [0.051, 0.51, 5.1, 47]}, "conductivity_over_relaxation_time_by_axis_1e18_per_ohm_m_s": {"a": {"300 K": [0.062, 0.62, 6.1, 57], "600 K": [0.06, 0.6, 6.0, 57], "900 K": [0.059, 0.59, 5.8, 56]}, "c": {"300 K": [0.04, 0.4, 3.9, 33], "600 K": [0.038, 0.38, 3.7, 32], "900 K": [0.035, 0.35, 3.5, 30]}}, "fermi_level_above_the_conduction_band_bottom_eV": {"300 K": [-0.1, -0.03, 0.05, 0.26], "600 K": [-0.24, -0.12, 0.01, 0.25], "900 K": [-0.42, -0.24, -0.05, 0.23]}, "conductivity_mass_in_electron_masses": {"300 K": [0.52, 0.52, 0.52, 0.58], "600 K": [0.53, 0.53, 0.54, 0.58], "900 K": [0.55, 0.55, 0.56, 0.6]}, "seebeck_mass_in_electron_masses": {"300 K": [1.3, 1.3, 1.3, 1.4], "600 K": [1.3, 1.3, 1.4, 1.4], "900 K": [1.4, 1.4, 1.4, 1.4]}, "highest_power_factor_over_relaxation_time_1e10_W_per_m_K2_s": {"300 K": 13, "600 K": 35, "900 K": 63}, "doping_at_that_power_factor_per_cm3": {"300 K": 1e+20, "600 K": 4e+20, "900 K": 8e+20}, "seebeck_coefficient_at_that_power_factor_microvolt_per_K": {"300 K": -131, "600 K": -136, "900 K": -131}, "gap_of_these_bands_eV": 3.25}, "ground_state": {"method": "r²SCAN", "program": "dft", "energy_above_hull_meV_per_atom": 0, "magnetic_order": "none"}, "notes_on_the_results": {"notes": ["The bands are r²SCAN's, corrected by a fit to HSE06's own levels at 58 k-points. Near the edges the fit misses a point that is left out of it by about 3 meV, on average.", "The bands have a gap of 3.25 eV, against a gap of 2.65 eV in r²SCAN with spin–orbit coupling.", "Within 0.3 eV of their bottom, the conduction bands have minima at the zone-boundary point k = (0, 0.5, 1) (3 valleys). Here k is in the reciprocal axes of the conventional cell. Valleys with a barrier of under 15 meV between them count as one."]}, "run_times": {"this_property": ["r²SCAN+SOC single point with band energies, 2 runs (4 atoms, 108 k-points): 8 s (bands at 10 k-points) and 16 s (bands at 50 k-points) on 4 vCPUs (AMD EPYC).", "r²SCAN+SOC single point with band energies, 2 runs (4 atoms, 108 k-points): 9 s (bands at 107 k-points) and 11 s (bands at 133 k-points) on 16 vCPUs (AMD EPYC).", "Gaussian-process model of a hybrid's correction to the bands, 3 runs: 1 to 2 s each on 4 vCPUs (AMD EPYC), summing to 4 s.", "HSE06+SOC single point with band energies, 2 runs (4 atoms, 50 k-points, light settings): 32 s (bands at 20 k-points) and 38 s (bands at 28 k-points) on 16 vCPUs (AMD EPYC).", "BoltzTraP2, band interpolation and Boltzmann transport (4 atoms, 4 bands, 250 irreducible k-points): 6 s on 4 vCPUs (AMD EPYC).", "BoltzTraP2, band interpolation and search for valleys (4 atoms, 4 bands, 250 irreducible k-points): 5 s on 4 vCPUs (AMD EPYC).", "Together these used 27 vCPU-minutes."]}}